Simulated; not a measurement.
{"formula": "CaMnPdAs2", "space_group": "I-4m2", "property": "plasma frequency and Fermi velocity", "method": {"name": "r²SCAN", "program": "The DFT code and BoltzTraP2 26.3.1", "known_error": "In our tests on 28 metals, its plasma frequencies missed the measured ones by 13% in the median and were mostly too high, most of all in the magnets Fe and FeSn, at 1.7 and 2.6 times the measured."}, "notes": ["BoltzTraP2 interpolated the bands from 187 irreducible k-points. The sums over the Fermi surface are at 300 K, without spin–orbit coupling. The plasma frequency is Drude's, unscreened. All electrons are taken to have one mean free path λ, which isn't calculated. Correlations that make electrons heavier are left out.", "These are the figures of the magnetic order that is given, and can change much with that order.", "The remaining notes are on the crystal's structure and ground state.", "r²SCAN can give a metal moments that are too large, or that the real one lacks, and can choose the wrong order."], "structure": {"cell": {"a": 4.137, "c": 11.257}, "sites": [["Ca", "2a", 0, 0, 0], ["Mn", "2c", 0, 0.5, 0.25], ["Pd", "2d", 0, 0.5, 0.75], ["As", "4e", 0, 0, 0.3815]], "relaxed_in": "r²SCAN", "starting_structure": "a calculated one from the Alexandria database"}, "values": {"plasma_frequency_eV": 3.62, "rms_fermi_velocity_1e5_m_per_s": 4.58, "resistivity_times_mean_free_path_1e-16_ohm_m2": 19.7, "lowest_plasma_frequency_eV": 3.45, "highest_plasma_frequency_eV": 3.93, "resistivity_times_mean_free_path_along_best_axis_1e-16_ohm_m2": 16.5, "resistivity_times_mean_free_path_along_worst_axis_1e-16_ohm_m2": 21.9, "spin_polarisation_of_current_percent": 47}, "ground_state": {"method": "r²SCAN", "program": "dft", "energy_above_hull_meV_per_atom": 88, "magnetic_order": "ferromagnetic"}, "notes_on_the_results": {"notes": ["The plasma frequency is 3.45 eV in the ab plane and 3.93 along c, with a root mean square of 3.62.", "The resistivity times λ is 21.9 × 10⁻¹⁶ Ω m² in the ab plane and 16.5 along c, with a harmonic mean of 19.7.", "The mean plasma frequency is 3.10 eV for the majority spin and 1.86 eV for the minority spin, which add in squares. In these sums the two spins have 0.16 and 0.30 states per eV and atom, with root-mean-square velocities of 6.67 and 2.92 × 10⁵ m/s. With one relaxation time, the current's spin polarisation is 47%, in favour of the majority spin."]}, "run_times": {"this_property": ["r²SCAN single point with band energies, 3 runs (5 atoms, 12×12×12 k-mesh, spin-polarised): from 30 s (bands at 187 k-points) to 36 s (bands at 87 k-points) on 16 vCPUs (Intel Xeon), summing to 96 s.", "BoltzTraP2, band interpolation and Boltzmann transport, 2 runs (5 atoms, 6 bands): 8 s (87 irreducible k-points) and 9 s (187 irreducible k-points) on 4 vCPUs (AMD EPYC).", "Together these used 27 vCPU-minutes."]}}